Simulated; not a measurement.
{"formula": "La2O3", "space_group": "Ia-3", "property": "a dopant's or impurity's charge states, levels and formation energy", "of": {"defect": "interstitial Pd"}, "series": ["Guests between the atoms in La2O3 (Ia-3)", "Pd between the atoms in different crystals"], "results": {"r²SCAN": {"method": {"name": "r²SCAN supercell at one k-point, searched from several starting structures in PBEsol, corrected for its size, and set against HSE06's band edges, with the energies of the states that are stable or nearly so from a larger supercell of 160 atoms", "program": "VASP 6.6.1 for the supercells and the alignment of the band edges, and our DFT code for the host's permittivities, gap in HSE06 and competing phases, with our own scripts for the search, the relaxations and the size correction", "known_error": "As it's run here, against 10 measured levels of interstitials (all in Si or Ge), this method was 0.08 eV off on average, or 7% of the gap (18% at worst), where guessing mid-gap is 27% off. Any that it didn't find in the gap (2) count as at its edge. That passed our mark. As it's run here, against 33 measured levels of 4d and 5d metals on a site (21 in Si or Ge), this method was 0.18 eV off on average, or 14% of the gap (35% at worst), and mostly too high, where guessing mid-gap is 26% off. Any that it didn't find in the gap (5) count as at its edge. That passed our mark. The tests of the method as it's run here weren't blind: the calculation, and our rules for which values count, were refined after results on those cases had been seen, though nothing was fitted to them. Formation energies were checked only for 8 interstitial 3d metals in Si, and were 0.43 eV (16%) from measured ones on average, and mostly too low.", "formation_energies": "They are VASP's, all lowered by 0.03 eV, which is our DFT code's difference from it on single points at a charge of 0, each with its own elements. That is because VASP's PAW files here are lighter."}, "values": {"host_band_gap_in_HSE06_eV": 4.92, "stable_charges": [4, 3, 2, 0, -2], "further_charges_may_be_stable": true, "transition_levels": [{"charges": "+4/+3", "above_valence_band_eV": 1.0, "below_conduction_band_eV": 3.92}, {"charges": "+3/+2", "above_valence_band_eV": 1.09, "below_conduction_band_eV": 3.83}, {"charges": "+2/0", "above_valence_band_eV": 2.06, "below_conduction_band_eV": 2.87}, {"charges": "0/-2", "above_valence_band_eV": 4.12, "below_conduction_band_eV": 0.81}], "formation_energy_with_fermi_level_at_valence_band_top_eV": {"+4": -3.99, "+3": -2.99, "+2": -1.9, "+1": 0.16, "0": 2.21, "-1": 6.73, "-2": 10.45}, "formation_energy_with_fermi_level_in_mid_gap_eV": 2.21, "growth_for_these_energies": {"favours_the_defect": "most", "chemical_potentials_from_elements_at_0_K_eV": {"Pd": 0.0}, "in_equilibrium_with": ["elemental Pd"]}, "unpaired_electrons": {"+4": 0, "+3": 1, "+2": 0, "0": 0, "-2": 0}, "capture_of_a_carrier": {"charge_before": 2, "captures": "electron", "zero_phonon_line_eV": 2.86, "relaxation_energy_eV": 1.51, "mean_phonon_energy_meV": 52, "huang_rhys_factor": 29.0, "classical_barrier_to_nonradiative_capture_eV": 0.3, "emission_peak_if_radiative_eV": 1.35, "emission_width_at_300_K_eV": 0.75}}, "bader_charges": {"method": "Bader's partition of r²SCAN's density in our DFT code, on VASP's structures and spins, in units of e. They are usually much smaller than formal charges.", "by_the_cell's_charge": {"+4": {"guest": 1.26, "nearest_neighbours": [{"element": "O", "count": 6, "mean_charge": -1.18, "in_the_perfect_crystal": -1.4}]}, "+3": {"guest": 0.96, "nearest_neighbours": [{"element": "O", "count": 6, "mean_charge": -1.23, "in_the_perfect_crystal": -1.4}]}, "+2": {"guest": 0.7, "nearest_neighbours": [{"element": "O", "count": 4, "mean_charge": -1.25, "in_the_perfect_crystal": -1.4}]}, "0": {"guest": -0.08, "nearest_neighbours": [{"element": "O", "count": 2, "mean_charge": -1.28, "in_the_perfect_crystal": -1.4}]}, "−2": {"guest": -0.95, "nearest_neighbours": [{"element": "La", "count": 4, "mean_charge": 1.97, "in_the_perfect_crystal": 2.1}, {"element": "O", "count": 4, "mean_charge": -1.38, "in_the_perfect_crystal": -1.4}]}, "−3": {"guest": -1.0, "nearest_neighbours": [{"element": "La", "count": 4, "mean_charge": 1.89, "in_the_perfect_crystal": 2.1}, {"element": "O", "count": 4, "mean_charge": -1.39, "in_the_perfect_crystal": -1.4}]}}}, "second_code": {"method": "Our DFT code repeated the stable states in r²SCAN as single points on VASP's structures and spins, with its own PAW files and its own energies of the elements. It then searched each for a lower electronic state, with the spin free and the atoms held. The structures, the band edges, any change in a larger supercell and any hydrogen-like estimate are taken from the first calculation, so those aren't checked.", "levels_above_valence_band": {"(+4/+3)": {"VASP_eV": 1.0, "dft_eV": 1.03, "difference_as_percent_of_the_gap": 0.6}, "(+3/+2)": {"VASP_eV": 1.09, "dft_eV": 1.1, "difference_as_percent_of_the_gap": 0.3}, "(+2/0)": {"VASP_eV": 2.06, "dft_eV": 2.06, "difference_as_percent_of_the_gap": 0.0}, "(0/−2)": {"VASP_eV": 4.12, "dft_eV": 4.11, "difference_as_percent_of_the_gap": -0.1}}, "formation_energy_from_the_elements_in_mid_gap": {"VASP_eV": 2.25, "dft_eV": 2.21, "difference_as_percent": -1.5}, "search_by_charge": {"+4": "It found no state more than 0.05 eV lower.", "+3": "It found no state more than 0.05 eV lower.", "+2": "It found no state more than 0.05 eV lower.", "0": "It found no state more than 0.05 eV lower.", "−2": "It found no state more than 0.05 eV lower.", "−3": "It found no state more than 0.05 eV lower."}}, "g0w0": {"method": "Our DFT code ran G₀W₀ from r²SCAN, without spin–orbit coupling, on the host's own cell, with a k-mesh of 2×2×2, and on the defect's closed shells, with the supercell's 80 sites and one k-point. A closed shell's quasiparticle gives the level with the atoms held, and our own code corrects that for the cell's size, taking its charge as a point. VASP's energy of the relaxation that follows is added where an electron leaves, and subtracted where one arrives. A level that takes several electrons at once is the mean of its steps. These levels weren't converged in the cell's size or checked against measurements, and a d or f level can depend strongly on the functional from which G₀W₀ starts.", "host's_gap_eV": 5.26, "levels": {"(+4/+3)": {"r²SCAN's_level_as_percent_of_HSE06's_gap": 20, "G₀W₀'s_level_above_its_valence_band_eV": 1.04, "as_percent_of_its_gap": 20, "steps": [{"from_charge": 4, "to_charge": 3, "G₀W₀'s_level_with_the_atoms_held_eV": 2.67, "r²SCAN's_relaxation_energy_eV": 1.56, "change_in_a_larger_supercell_eV": -0.07}]}, "(+3/+2)": {"r²SCAN's_level_as_percent_of_HSE06's_gap": 22, "G₀W₀'s_level_above_its_valence_band_eV": 1.03, "as_percent_of_its_gap": 20, "steps": [{"from_charge": 2, "to_charge": 3, "G₀W₀'s_level_with_the_atoms_held_eV": 0.26, "r²SCAN's_relaxation_energy_eV": 0.81, "change_in_a_larger_supercell_eV": -0.05}]}, "(+2/0)": {"r²SCAN's_level_as_percent_of_HSE06's_gap": 42, "G₀W₀'s_level_above_its_valence_band_eV": 2.13, "as_percent_of_its_gap": 40, "steps": [{"from_charge": 2, "to_charge": 1, "G₀W₀'s_level_with_the_atoms_held_eV": 3.62, "r²SCAN's_relaxation_energy_eV": 1.51, "change_in_a_larger_supercell_eV": -0.01}, {"from_charge": 0, "to_charge": 1, "G₀W₀'s_level_with_the_atoms_held_eV": 1.01, "r²SCAN's_relaxation_energy_eV": 1.14}]}, "(0/−2)": {"r²SCAN's_level_as_percent_of_HSE06's_gap": 84, "G₀W₀'s_level_above_its_valence_band_eV": 4.41, "as_percent_of_its_gap": 84, "steps": [{"from_charge": 0, "to_charge": -1, "G₀W₀'s_level_with_the_atoms_held_eV": 5.51, "r²SCAN's_relaxation_energy_eV": 0.57, "change_in_a_larger_supercell_eV": -0.03}, {"from_charge": -2, "to_charge": -1, "G₀W₀'s_level_with_the_atoms_held_eV": 2.98, "r²SCAN's_relaxation_energy_eV": 0.95, "change_in_a_larger_supercell_eV": -0.03}]}}}}, "HSE06": {"method": {"name": "HSE06 supercell at one k-point, with the atoms relaxed from where r²SCAN left them after a search in PBEsol, and corrected for its size, with r²SCAN's changes of energy in a larger supercell of 160 atoms", "program": "Our DFT code, after the semilocal runs in VASP 6.6.1, with our own scripts for the search, the relaxations and the size correction", "known_error": "As it's run here, against 9 measured levels of interstitials (all in Si or Ge), this method was 0.13 eV off on average, or 12% of the gap (28% at worst), where guessing mid-gap is 26% off. Any that it didn't find in the gap (2) count as at its edge. That missed our pass mark, since it lacked over a fifth of the levels. It gave no value for 1 more. As it's run here, against 33 measured levels of 4d and 5d metals on a site (21 in Si or Ge), this method was 0.12 eV off on average, or 10% of the gap (32% at worst), and mostly too high, where guessing mid-gap is 26% off. Any that it didn't find in the gap (6) count as at its edge. That passed our mark. The tests of the method as it's run here weren't blind: the calculation, and our rules for which values count, were refined after results on those cases had been seen, though nothing was fitted to them."}, "values": {"host_band_gap_eV": 4.94, "stable_charges": [4, 2, 1, 0, -2], "further_charges_may_be_stable": true, "transition_levels": [{"charges": "+4/+2", "above_valence_band_eV": 0.99, "below_conduction_band_eV": 3.95}, {"charges": "+2/+1", "above_valence_band_eV": 2.08, "below_conduction_band_eV": 2.86}, {"charges": "+1/0", "above_valence_band_eV": 2.1, "below_conduction_band_eV": 2.85}, {"charges": "0/-2", "above_valence_band_eV": 4.24, "below_conduction_band_eV": 0.7}], "capture_of_a_carrier": {"charge_before": 1, "captures": "electron", "zero_phonon_line_eV": 2.85, "relaxation_energy_eV": 1.89, "mean_phonon_energy_meV": null, "huang_rhys_factor": null, "classical_barrier_to_nonradiative_capture_eV": null, "emission_peak_if_radiative_eV": 0.96, "emission_width_at_300_K_eV": null}}}, "DD-RSH-CAM": {"method": {"name": "DD-RSH-CAM supercell at one k-point, with the atoms relaxed from where r²SCAN left them after a search in PBEsol, and corrected for its size, with r²SCAN's changes of energy in a larger supercell of 160 atoms", "program": "Our DFT code, after the semilocal runs in VASP 6.6.1, with our own scripts for the search, the relaxations and the size correction", "known_error": "As it's run here, against 9 measured levels of interstitials (all in Si or Ge), this method was 0.23 eV off on average, or 20% of the gap (54% at worst), and mostly too high, where guessing mid-gap is 26% off. Any that it didn't find in the gap (2) count as at its edge. That missed our pass mark, since it lacked over a fifth of the levels. It gave no value for 1 more. As it's run here, against 31 measured levels of 4d and 5d metals on a site (21 in Si or Ge), this method was 0.17 eV off on average, or 13% of the gap (32% at worst), and mostly too high, where guessing mid-gap is 25% off. Any that it didn't find in the gap (6) count as at its edge. That passed our mark. It gave no value for 2 more. The tests of the method as it's run here weren't blind: the calculation, and our rules for which values count, were refined after results on those cases had been seen, though nothing was fitted to them."}, "values": {"host_band_gap_eV": 6.22, "stable_charges": [4, 2, 1, 0, -2], "further_charges_may_be_stable": true, "transition_levels": [{"charges": "+4/+2", "above_valence_band_eV": 1.79, "below_conduction_band_eV": 4.42}, {"charges": "+2/+1", "above_valence_band_eV": 2.83, "below_conduction_band_eV": 3.38}, {"charges": "+1/0", "above_valence_band_eV": 3.23, "below_conduction_band_eV": 2.99}, {"charges": "0/-2", "above_valence_band_eV": 5.18, "below_conduction_band_eV": 1.04}], "capture_of_a_carrier": {"charge_before": 0, "captures": "hole", "zero_phonon_line_eV": 3.23, "relaxation_energy_eV": 1.49, "mean_phonon_energy_meV": null, "huang_rhys_factor": null, "classical_barrier_to_nonradiative_capture_eV": null, "emission_peak_if_radiative_eV": 1.74, "emission_width_at_300_K_eV": null}}}}, "agreement": "The functionals r²SCAN, HSE06 and DD-RSH-CAM agree that this defect can turn positive (a donor level) or negative (an acceptor level), but not on its charges: in r²SCAN it is stable at a charge of +4, +3, +2, 0 and −2; in HSE06 and DD-RSH-CAM at +4, +2, +1, 0 and −2. A level counts here however deep it is, and needn't dope the crystal. Further charges may be stable in each. Of the levels that can be compared, (+4/+2) differs most: HSE06 and DD-RSH-CAM put it 20% and 29% of the way up their gaps, and differ by 9% of the gap. These results aren't independent: the hybrids start from r²SCAN's structures and spins, or from each other's, and try no other charge, and r²SCAN takes HSE06's band edges.", "formation_energy_from_the_elements_in_mid_gap": {"about": "The guest comes from its element at 0 K, and any atom that it replaces returns to its own, so no compound limits their chemical potentials. The Fermi level is in the middle of HSE06's gap, and each method has its own lowest charge there. The elements have r²SCAN's structures and magnetic orders in each method, but for weak moments and moves worth under 0.05 eV, and any change that r²SCAN found in a larger supercell is added in each. Unless it's noted otherwise, the r²SCAN and rev-vdW-DF2 values are VASP's, shifted by our DFT code's difference from it on single points in r²SCAN. The HSE06 value comes from the same code and supercells as its levels, with no dispersion forces. The rev-vdW-DF2 value comes from single points in VASP on r²SCAN's structures and spins, at each charge within 0.5 eV of the lowest in r²SCAN. HSE06's and rev-vdW-DF2's formation energies haven't been checked against measurements. HSE06's value rests on elemental Pd, and a hybrid is poorly suited to a metal with partly filled d bands.", "r²SCAN": {"program": "VASP, shifted towards our DFT code", "charge": 0, "energy_eV": 2.21}, "HSE06": {"program": "our DFT code", "charge": 0, "energy_eV": 1.99, "by_charge_with_fermi_level_at_valence_band_top_eV": {"+4": -4.17, "+2": -2.19, "+1": -0.11, "0": 1.99, "−2": 10.47}}, "rev-vdW-DF2": {"program": "VASP, shifted towards our DFT code", "charge": 0, "energy_eV": 2.15}, "agreement": {"on_the_sign": "they agree", "spread_eV": 0.22, "spread_as_percent_of_the_mean_size": 10}}, "explaining_quantities": {"about": "These are for the first supercell, and the charges that came out stable, except those whose energy is only an estimate. Each functional relaxes from the last one's structure, and stops once it's predicted to gain under 8 meV more (16 in r²SCAN, after its first step), so distances may be a few hundredths of an Å off its own minimum, or still the last one's. One k-point can split bonds that should be equal, by as much as 6% for a soft centre in a narrow gap, and so a splitting of that size doesn't show a real distortion. A guest's move off its site may be false too. Orbitals are Kohn–Sham ones at the supercell's one k-point, which misses the band edges, and count from that functional's own valence-band top with no correction for the cell's charge, so they aren't transition levels. The nearest atoms needn't all be bonded.", "host_band_edges_on_r²SCAN's_structure_with_the_mean_potentials_aligned": {"r²SCAN": {"valence_band_top_eV": 0.0, "conduction_band_bottom_eV": 3.9}, "HSE06": {"valence_band_top_eV": -0.68, "conduction_band_bottom_eV": 4.25}}, "host_static_permittivity_in_r²SCAN_principal_values": [17.3, 17.3, 17.3], "r²SCAN": {"moments_and_shares": "within VASP's atomic spheres", "by_charge": {"+4": {"nearest_atoms_Å": {"O": [2.07, 2.07, 2.07, 2.07, 2.08, 2.08]}, "largest_move_of_a_host_atom_Å": 0.49, "the_cell's_moment_μB": 0, "highest_filled_orbital": {"eV": -0.12, "percent_on_the_guest": 1}, "lowest_empty_orbital": {"eV": 1.8, "percent_on_the_guest": 50}}, "+3": {"nearest_atoms_Å": {"O": [2.09, 2.09, 2.09, 2.09, 2.46, 2.47]}, "largest_move_of_a_host_atom_Å": 0.46, "the_cell's_moment_μB": 1, "moment_on_the_guest_μB": 0.47, "highest_filled_orbital": {"eV": 0.26, "percent_on_the_guest": 41}, "lowest_empty_orbital": {"eV": 1.33, "percent_on_the_guest": 51}}, "+2": {"nearest_atoms_Å": {"O": [2.1, 2.1, 2.1, 2.1]}, "largest_move_of_a_host_atom_Å": 0.45, "the_cell's_moment_μB": 0, "highest_filled_orbital": {"eV": 0.6, "percent_on_the_guest": 45}, "lowest_empty_orbital": {"eV": 2.4, "percent_on_the_guest": 57}}, "0": {"nearest_atoms_Å": {"O": [2.05, 2.05, 2.89], "La": [2.67]}, "largest_move_of_a_host_atom_Å": 0.26, "the_cell's_moment_μB": 0, "highest_filled_orbital": {"eV": 0.96, "percent_on_the_guest": 62}, "lowest_empty_orbital": {"eV": 4.1, "percent_on_the_guest": 15}}, "-2": {"nearest_atoms_Å": {"La": [2.68, 2.69, 2.93, 3.16], "O": [2.86, 2.86, 2.87, 2.92]}, "largest_move_of_a_host_atom_Å": 2.56, "the_cell's_moment_μB": 0, "highest_filled_orbital": {"eV": 2.34, "percent_on_the_guest": 47}, "lowest_empty_orbital": {"eV": 4.05, "percent_on_the_guest": 11}}, "-3": {"is_settled": false, "nearest_atoms_Å": {"La": [2.67, 2.69, 2.91, 3.18], "O": [2.8, 2.86, 2.94, 3.02]}, "largest_move_of_a_host_atom_Å": 2.55, "the_cell's_moment_μB": 1, "moment_on_the_guest_μB": 0.03, "highest_filled_orbital": {"eV": 3.31, "percent_on_the_guest": 12}, "lowest_empty_orbital": {"eV": 4.1, "percent_on_the_guest": 11}}}}, "HSE06": {"moments_and_shares": "Hirshfeld's and Voronoi's, in our DFT code", "by_charge": {"+4": {"nearest_atoms_Å": {"O": [2.05, 2.05, 2.05, 2.05, 2.05, 2.05]}, "largest_move_of_a_host_atom_Å": 0.51, "the_cell's_moment_μB": 0, "highest_filled_orbital": {"eV": -0.11, "percent_on_the_guest": 1}, "lowest_empty_orbital": {"eV": 3.22, "percent_on_the_guest": 42}}, "+2": {"nearest_atoms_Å": {"O": [2.08, 2.08, 2.08, 2.08]}, "largest_move_of_a_host_atom_Å": 0.46, "the_cell's_moment_μB": 0, "highest_filled_orbital": {"eV": 0.57, "percent_on_the_guest": 32}, "lowest_empty_orbital": {"eV": 3.85, "percent_on_the_guest": 49}}, "+1": {"nearest_atoms_Å": {"O": [2.32, 2.32, 2.32, 2.32, 2.69, 2.69]}, "largest_move_of_a_host_atom_Å": 0.21, "the_cell's_moment_μB": 1, "moment_on_the_guest_μB": 0.67, "highest_filled_orbital": {"eV": 0.97, "percent_on_the_guest": 39}, "lowest_empty_orbital": {"eV": 3.88, "percent_on_the_guest": 64}}, "0": {"nearest_atoms_Å": {"O": [2.05, 2.05, 2.89], "La": [2.67]}, "largest_move_of_a_host_atom_Å": 0.25, "the_cell's_moment_μB": 0, "highest_filled_orbital": {"eV": 1.09, "percent_on_the_guest": 56}, "lowest_empty_orbital": {"eV": 5.08, "percent_on_the_guest": 16}}, "-2": {"nearest_atoms_Å": {"La": [2.67, 2.68, 2.94, 3.16], "O": [2.86, 2.86, 2.87, 2.91]}, "largest_move_of_a_host_atom_Å": 2.56, "the_cell's_moment_μB": 0, "highest_filled_orbital": {"eV": 2.93, "percent_on_the_guest": 43}, "lowest_empty_orbital": {"eV": 5.07, "percent_on_the_guest": 11}}, "-3": {"is_settled": false, "nearest_atoms_Å": {"La": [2.67, 2.69, 2.93, 3.18], "O": [2.8, 2.86, 2.93, 3.02]}, "largest_move_of_a_host_atom_Å": 2.55, "the_cell's_moment_μB": 1, "moment_on_the_guest_μB": 0.03, "highest_filled_orbital": {"eV": 3.86, "percent_on_the_guest": 8}, "lowest_empty_orbital": {"eV": 5.1, "percent_on_the_guest": 14}}}}, "DD-RSH-CAM": {"moments_and_shares": "Hirshfeld's and Voronoi's, in our DFT code", "by_charge": {"+4": {"nearest_atoms_Å": {"O": [2.02, 2.02, 2.02, 2.02, 2.02, 2.02]}, "largest_move_of_a_host_atom_Å": 0.54, "the_cell's_moment_μB": 0, "highest_filled_orbital": {"eV": -0.12, "percent_on_the_guest": 0}, "lowest_empty_orbital": {"eV": 5.03, "percent_on_the_guest": 41}}, "+2": {"nearest_atoms_Å": {"O": [2.06, 2.06, 2.06, 2.06]}, "largest_move_of_a_host_atom_Å": 0.48, "the_cell's_moment_μB": 0, "highest_filled_orbital": {"eV": 0.53, "percent_on_the_guest": 28}, "lowest_empty_orbital": {"eV": 5.74, "percent_on_the_guest": 47}}, "+1": {"nearest_atoms_Å": {"O": [2.32, 2.32, 2.32, 2.32, 2.68, 2.67]}, "largest_move_of_a_host_atom_Å": 0.21, "the_cell's_moment_μB": 1, "moment_on_the_guest_μB": 0.74, "highest_filled_orbital": {"eV": 0.93, "percent_on_the_guest": 42}, "lowest_empty_orbital": {"eV": 6.09, "percent_on_the_guest": 64}}, "0": {"nearest_atoms_Å": {"O": [2.05, 2.05, 2.9], "La": [2.67]}, "largest_move_of_a_host_atom_Å": 0.26, "the_cell's_moment_μB": 0, "highest_filled_orbital": {"eV": 1.33, "percent_on_the_guest": 58}, "lowest_empty_orbital": {"eV": 6.39, "percent_on_the_guest": 15}}, "-2": {"nearest_atoms_Å": {"La": [2.68, 2.69, 2.95, 3.15], "O": [2.85, 2.86, 2.88, 2.91]}, "largest_move_of_a_host_atom_Å": 2.58, "the_cell's_moment_μB": 0, "highest_filled_orbital": {"eV": 3.53, "percent_on_the_guest": 43}, "lowest_empty_orbital": {"eV": 6.38, "percent_on_the_guest": 8}}, "-3": {"is_settled": false, "nearest_atoms_Å": {"La": [2.7, 2.7, 2.95, 3.17], "O": [2.79, 2.88, 2.92, 3.0]}, "largest_move_of_a_host_atom_Å": 2.57, "the_cell's_moment_μB": 1, "moment_on_the_guest_μB": 0.03, "highest_filled_orbital": {"eV": 4.33, "percent_on_the_guest": 10}, "lowest_empty_orbital": {"eV": 6.44, "percent_on_the_guest": 10}}, "-4": {"is_settled": false, "nearest_atoms_Å": {"La": [2.7, 2.7, 2.96, 3.13], "O": [2.76, 2.92, 2.96, 2.96]}, "largest_move_of_a_host_atom_Å": 2.58, "the_cell's_moment_μB": 2, "moment_on_the_guest_μB": 0.06, "highest_filled_orbital": {"eV": 4.41, "percent_on_the_guest": 9}, "lowest_empty_orbital": {"eV": 6.47, "percent_on_the_guest": 10}}}}}, "structure": {"host": {"relaxed_in": "r²SCAN", "relaxed_by": "our DFT code", "cell": {"a": 11.379}, "sites": [["La", "8a", 0, 0, 0], ["La", "24d", 0.2789, 0, 0.25], ["O", "48e", 0.102, 0.1393, 0.6285]], "starting_structure": "a calculated one from the Materials Project"}, "defect_in_r²SCAN": {"supercell_vectors_Å": [[0.0, 0.0, -11.379], [0.0, 11.379, 0.0], [11.379, 0.0, 0.0]], "the_16_nearest_atoms_from_the_guest_by_charge_Å": {"+4": [["O", -1.36, -0.93, -1.26], ["O", -1.26, 1.36, 0.93], ["O", 1.26, -1.37, -0.92], ["O", 0.93, 1.26, -1.36], ["O", 1.37, 0.92, 1.26], ["O", -0.92, -1.27, 1.36], ["La", 0.26, 3.08, 0.04], ["La", 0.04, -0.26, -3.08], ["La", -3.08, -0.04, 0.26], ["La", -0.04, 0.26, 3.09], ["La", 3.08, 0.04, -0.26], ["La", -0.26, -3.09, -0.04], ["O", -1.23, 1.42, -4.07], ["O", -1.42, 4.07, -1.24], ["O", -4.07, 1.24, -1.42], ["O", 1.24, -1.42, 4.07]], "+3": [["O", -1.26, 1.37, 0.95], ["O", 1.26, -1.37, -0.95], ["O", -1.39, -0.97, -1.23], ["O", 1.39, 0.97, 1.23], ["O", -1.2, -1.42, 1.61], ["O", 1.2, 1.43, -1.61], ["La", -0.31, -3.02, 0.03], ["La", 0.31, 3.02, -0.03], ["La", 0.06, -0.24, -3.03], ["La", -0.06, 0.24, 3.03], ["La", 3.06, 0.06, -0.3], ["La", -3.07, -0.06, 0.3], ["O", 4.05, -1.24, 1.41], ["O", -4.05, 1.24, -1.41], ["O", -1.4, 4.05, -1.25], ["O", 1.4, -4.05, 1.26]], "+2": [["O", -1.41, -1.0, -1.19], ["O", -1.26, 1.36, 0.98], ["O", 1.26, -1.36, -0.98], ["O", 1.41, 1.0, 1.19], ["O", 1.37, 1.53, -1.85], ["O", -1.37, -1.53, 1.85], ["La", 0.36, 2.96, -0.12], ["La", -0.36, -2.96, 0.12], ["La", 0.08, -0.21, -2.98], ["La", -0.09, 0.21, 2.98], ["La", 3.04, 0.08, -0.35], ["La", -3.05, -0.08, 0.35], ["O", 4.02, -1.23, 1.39], ["O", -4.03, 1.23, -1.39], ["O", -1.38, 4.03, -1.27], ["O", 1.38, -4.03, 1.27]], "0": [["O", 0.63, -1.33, -1.43], ["O", 0.63, 1.34, 1.42], ["La", 2.67, 0.01, -0.01], ["O", -1.95, -1.6, 1.4], ["O", -1.95, 1.62, -1.42], ["La", -0.81, 0.04, 2.93], ["La", -0.82, -0.03, -2.94], ["La", -0.8, -2.93, -0.33], ["La", -0.8, 2.93, 0.32], ["La", -3.26, 0.01, -0.01], ["O", -2.4, 1.5, 1.7], ["O", -2.4, -1.48, -1.71], ["O", 3.41, -1.46, 1.71], ["O", 3.41, 1.48, -1.72], ["O", 0.82, -1.44, 3.99], ["O", 0.81, 1.45, -4.0]], "-2": [["La", 2.48, 0.01, 1.02], ["La", -0.98, -0.1, -2.5], ["O", -2.15, 1.49, -1.15], ["O", -2.17, -1.76, -0.65], ["O", 0.6, -1.36, 2.45], ["O", 0.59, 1.97, 2.07], ["La", -0.46, -2.8, 0.71], ["La", -1.07, 2.9, 0.64], ["O", -2.44, 1.35, 2.03], ["La", -0.68, 0.42, 3.45], ["La", -3.54, 0.04, 0.29], ["O", 3.31, 1.53, -0.61], ["O", 3.5, -1.27, -0.64], ["O", 0.46, 1.49, -3.45], ["La", 2.25, -2.65, -2.07], ["O", 0.6, -1.55, -3.71]], "-3, not settled": [["La", -0.98, -0.07, -2.48], ["La", 2.46, 0.03, 1.09], ["O", -2.14, 1.51, -0.99], ["O", -2.18, -1.76, -0.57], ["La", -0.46, -2.77, 0.79], ["O", 0.62, -1.35, 2.53], ["O", 0.6, 2.03, 2.16], ["La", -1.07, 2.91, 0.7], ["O", -2.45, 1.37, 2.08], ["La", -3.54, 0.05, 0.36], ["La", -0.68, 0.45, 3.49], ["O", 3.31, 1.55, -0.54], ["O", 0.54, 1.5, -3.37], ["O", 3.49, -1.26, -0.57], ["La", 2.25, -2.63, -2.01], ["O", 0.6, -1.54, -3.69]]}}}, "notes": {"on all the methods": ["Charges from +4 to −4 were calculated, in a supercell of 80 atoms whose images lie 11.4 Å apart. There, at one mean-value k-point, away from Γ, VASP relaxed 158 defect structures with PBEsol, and then, with r²SCAN, the best at each charge that the defect held. A relaxation stops, often at its first step in the second functional, once it is predicted to gain under 4 meV more in the first or 8 meV in the second (16 after its first step), and that gain is counted. One that runs out of steps may have up to 50 meV left. The size correction (after Kumagai and Oba) uses a static permittivity of 17.3. Of the structures in PBEsol, 108 began from random places, at charges of +4, +3, +2, +1, 0, −1, −2, −3 and −4, and six of these came to no usable end. Where PBEsol left other forms near the best there, the lowest few were relaxed in r²SCAN too. Last, 16 in PBEsol began from the best structure of a nearby charge. That stage, with its finds carried to nearby charges, lowered the first supercell's own state by 0.63 eV at −2, 0.83 eV at −3 and 1.36 eV at −4.", "No charge more positive than +4 was calculated, though it may reach one, so a level may be missing, and the formation energy too high.", "Only its likeliest places and some random ones were calculated, so a lower one may have been missed.", "A guest that takes a host atom's site, and leaves that atom between the others, can count as this defect too, but the search often misses such forms. The values aren't compared with those of the two as separate defects, which may cost less.", "At a charge of −2 it has pushed one O so far that it may have taken that atom's site, and left that atom as the interstitial. The two may then cost less apart.", "Only the nearest neighbours are listed, so longer bonds may be left out.", "Every value leaves out spin–orbit coupling, which in r²SCAN hardly changes the host's gap.", "The host was relaxed with its symmetry kept. On a coarser k-mesh that both codes took, VASP's gap with the supercell's PAW files differs from our DFT code's in HSE06 by +0.018 eV (+0.4%), and in DD-RSH-CAM by −0.001 eV (+0.0%).", "DD-RSH-CAM's share of exact exchange comes from the electronic permittivity in r²SCAN, and wasn't made self-consistent. Fitted to the screening in the random-phase approximation on r²SCAN's bands, its inverse range is 1.35 Å⁻¹.", "The search can still miss a lower structure. In 91 settled defects of a random sample, twelve further random starting structures at each charge that they held lowered the least energy at some Fermi level by over 0.1 eV in 11, in r²SCAN's first supercell. The median of those falls was 0.4 eV (17% of the gap), and the largest 1.9 eV. Counting unstable charges too, 27 of 424 states fell by over 0.1 eV. This record's values include no such further random structures.", "To scale any error here, 0.1 eV is 2% of this crystal's gap in HSE06. The tests and other runs of ours that the methods' notes cite mostly used earlier builds of the programs."], "on r²SCAN": ["Aligned by the mean electrostatic potential, HSE06's valence-band top lies 0.67 eV below r²SCAN's, and its conduction-band bottom 0.35 eV above r²SCAN's, whose gap is 3.90 eV with the supercell's settings. Unless it is said below, a deep level stays put while those edges move, so its depth changes by that edge's shift.", "With r²SCAN, VASP also relaxed the states that are stable or nearly so in a larger supercell, of 160 atoms whose images lie 16.1 Å apart, and corrected them likewise. That changed their energies by +0.11 eV at +4, +0.05 eV at +3, 0.00 eV at +2, −0.01 eV at +1, −0.01 eV at 0, −0.04 eV at −1, −0.07 eV at −2, −0.07 eV at −3 and −0.02 eV at −4. The results include those changes, while the structures and the relaxation that follows a capture are the first cell's. Any other charge takes the change of the nearest one that was repeated. Counting from the valence-band top, the first cell alone gave (+4/+3) at 1.07 eV; (+3/+2) at 1.14 eV; (+2/0) at 2.06 eV; (0/−2) at 4.14 eV; (−2/−3) at 4.69 eV; (−3/−4) at 4.88 eV. Not all of that is settled.", "The level (+2/0) takes more than one electron at once, but there the charge +1 lies 0.01 eV higher, so near that a negative U isn't shown. The level (0/−2) takes more than one electron at once (negative U), and there the charge −1 lies 0.40 eV higher.", "At a charge of +2, it has 4 O at 2.10 Å. At a charge of +3, with one unpaired electron and 88% of the atoms' spin on one Pd and two O, it has 6 O at 2.09 to 2.47 Å. At a charge of +4, it has 6 O at 2.07 Å. At a charge of 0, it has 2 O at 2.05 Å. At a charge of −2, it has 4 La at 2.68 to 3.16 Å and 4 O at 2.86 to 2.92 Å, and one O atom has moved 2.6 Å away from it.", "At a charge of +2 the defect can capture an electron from the conduction-band bottom, which frees 2.86 eV. The atoms then move, by 3.0 amu^½ Å in mass-weighted distance, and give 1.51 eV to phonons, so the emission peaks at 1.35 eV. Of that relaxation, 0.32 eV is the correction for the cell's size, mostly for the ions' polarisation beyond it. The motion and its forces are only those within the cell. By the forces that set off that motion, the phonons' mean energy is 52 meV, and so the Huang–Rhys factor is 29. That makes the band 0.66 eV wide at half its height in the cold, and 0.75 eV at 300 K. The two states' parabolas cross 0.30 eV up, which is the classical barrier to capture without light. Any error in HSE06's gap passes into these energies. This capture is at the level (+2/+1), 2.06 eV above the valence-band top and 2.86 eV below the conduction-band bottom. That isn't among the levels above, since the state at a charge of +1 misses being stable by 0.01 eV where it comes nearest. In that state, with one unpaired electron and 61% of the atoms' spin on one Pd, it has 6 O at 2.32 to 2.71 Å. Stiff modes rule the phonons' mean energy, so the Huang–Rhys factor is a lower bound. This isn't the light of a transition within Pd's own d or f shells, which wasn't calculated. In our tests of an earlier version of this method in GaN, emission peaks were 0.15 to 0.9 eV too low, or 4 to 26% of its gap.", "Where Pd has a partly filled d or f shell, its levels are less sure, since r²SCAN misplaces such a shell. Much of the conduction-band bottom lies on La, whose 4f levels r²SCAN misplaces, so the defect's levels are less sure than usual.", "At a charge of −3 the last electron lies on the host, is repelled by the defect, and is bound by less than the conduction-band bottom moves from r²SCAN to HSE06, so that charge isn't counted. Whether a charge more negative than −2 is stable isn't known, since that turns on an energy that this method can't give.", "These numbers aren't settled, and are only for information. With the Fermi level at the valence-band top, the formation energy came out at 15.14 eV at a charge of −3 and 20.07 eV at −4. Counted from the valence-band top, the runs put the level (−2/−3) at 4.69 eV.", "With the Fermi level less than 1.00 eV above the valence-band top its energy is below zero, so it would form until it had pushed the Fermi level back.", "The size correction reaches 2.0 eV in the first supercell, so the energy at a charge of +4 is less sure. The charge +3 is stable by only 0.04 eV, which is within this method's error, so it may not be stable at all. HSE06 often makes so wide a gap too narrow, by a few tenths of an eV or, in the widest, by over 2 eV, so levels may lie further from one edge or both than is given, and one just inside the true gap may be missed. The edges' error also passes into the formation energies of charged states, and of those with a shallow or localised carrier.", "The chemical potentials rest on energies at 0 K in r²SCAN, by our DFT code, of the elements, the host and any competing phases, each relaxed within its symmetry and searched for lower magnetic states in small cells. Those phases were picked from lists of known and predicted crystals by earlier calculations and learned potentials' estimates, so one may have been missed. Unmeasured cells that seem to be only the host with a little of the guest weren't counted."], "on HSE06": ["Our DFT code then relaxed the perfect cell and nine of the defect's structures in HSE06, on the same lattice. The perfect cell's atoms moved by up to 0.01 Å, which gained 0.01 eV, and the defect's structures were given the same moves beforehand. The valence-band top and the gap of 4.94 eV are HSE06's by our DFT code for the crystal's own cell, whose atoms were relaxed likewise, but on a k-mesh and with its symmetry kept. That widened the gap by 0.02 eV.", "A charge of −3 isn't counted, since in r²SCAN the last carrier at −3 lies on the host, and is repelled by the defect.", "At each structure's end our DFT code searched for a lower electronic state, with the net spin free. The atoms were held in that search, so it can miss a state that is lower only once they have moved. For the states that count it found none more than 0.03 eV lower.", "With r²SCAN, VASP also relaxed the states that are stable or nearly so in a larger supercell, of 160 atoms whose images lie 16.1 Å apart, and corrected them likewise. That changed their energies by +0.11 eV at +4, +0.05 eV at +3, 0.00 eV at +2, −0.01 eV at +1, −0.01 eV at 0, −0.04 eV at −1, −0.07 eV at −2, −0.07 eV at −3 and −0.02 eV at −4. HSE06 wasn't run in that cell, and its energies at those charges are given the same changes. Any other charge takes the change of the nearest one that was repeated.", "As the Fermi level rises through the gap, the defect's charge seems to go from +4 to +2, then +1, then 0, then −2, then −3. (+4/+2) lies 0.99 eV above the valence-band top and 3.95 eV below the conduction-band bottom. It takes more than one electron at once, but there the charge +3 lies 0.05 eV higher, so near that a negative U isn't shown. (+2/+1) lies 2.08 eV above the valence-band top and 2.86 eV below the conduction-band bottom. (+1/0) lies 2.10 eV above the valence-band top and 2.85 eV below the conduction-band bottom. (0/−2) lies 4.24 eV above the valence-band top and 0.70 eV below the conduction-band bottom. It takes more than one electron at once (negative U), and there the charge −1 lies 0.36 eV higher. (−2/−3) isn't settled, and came out 4.78 eV above the valence-band top and 0.16 eV below the conduction-band bottom.", "Counting from the valence-band top, the study from r²SCAN's energies, in HSE06's gap of 4.92 eV on r²SCAN's structure, has (+4/+3) at 1.00 eV; (+3/+2) at 1.09 eV; (+2/0) at 2.06 eV; (0/−2) at 4.12 eV; (−2/−3) at 4.69 eV. Not all of that study's levels are settled.", "At a charge of +2, it has 4 O at 2.08 Å. At a charge of +1, with one unpaired electron and 62% of the atoms' spin on one Pd, it has 6 O at 2.32 to 2.69 Å. At a charge of +4, it has 6 O at 2.05 Å. At a charge of 0, it has 2 O at 2.05 Å. At a charge of −2, it has 4 La at 2.67 to 3.16 Å and 4 O at 2.86 to 2.91 Å, and one O atom has moved 2.6 Å away from it.", "The defect's own relaxation in HSE06 gained 0.07 eV at +4, 0.04 eV at +3, 0.03 eV at +2, 0.01 eV at +1, 0.01 eV at 0, 0.02 eV at −1, 0.03 eV at −2, 0.02 eV at −3 and 0.02 eV at −4.", "At a charge of +1 the defect can capture an electron from the conduction-band bottom, which frees 2.85 eV. The atoms then rearrange, by 36.5 amu^½ Å in mass-weighted distance, and give 1.89 eV to phonons, so the emission peaks at 0.96 eV. Of that relaxation, 0.33 eV is the correction for the cell's size, mostly for the ions' polarisation beyond it. The motion and its forces are only those within the cell. An atom moves by 1.5 Å or more, even to the nearest copy of the final structure. Any error in HSE06's gap passes into these energies. So this capture's relaxation probably includes a step from one well to another, which one pair of parabolas doesn't describe, and no phonon energy, Huang–Rhys factor, barrier or width is given. This isn't the light of a transition within Pd's own d or f shells, which wasn't calculated. This hybrid's light, as it's calculated here, wasn't checked against measurement.", "Where Pd has a partly filled d or f shell, its levels are less sure, since its starting structures and spins come from semilocal functionals, and a hybrid too can misplace such a shell. Much of the conduction-band bottom lies on La, whose 4f levels r²SCAN misplaces, so the defect's levels are less sure than usual. That near the conduction-band bottom, and at so high a charge, (−2/−3) may not lie in the gap at all, given the error of the correction for the cell's size.", "The charge +1 is stable by only 0.01 eV, which is within this method's error, so it may not be stable at all. HSE06 often makes so wide a gap too narrow, by a few tenths of an eV or, in the widest, by over 2 eV, so levels may lie further from one edge or both than is given, and one just inside the true gap may be missed."], "on DD-RSH-CAM": ["Our DFT code then relaxed the perfect cell and nine of the defect's structures in DD-RSH-CAM, on the same lattice. The perfect cell's atoms moved by up to 0.01 Å, which gained 0.02 eV, and the defect's structures were given the same moves beforehand. The valence-band top and the gap of 6.22 eV are DD-RSH-CAM's by our DFT code for the crystal's own cell, whose atoms were relaxed likewise, but on a k-mesh and with its symmetry kept. That widened the gap by 0.03 eV. DD-RSH-CAM's share of exact exchange falls from 100% at short range to 25% at long range, which is the inverse of the crystal's electronic permittivity, and is half way between at 0.4 Å.", "A charge of −3 or −4 isn't counted, since in r²SCAN the last carrier at −3 lies on the host, and is repelled by the defect.", "At each structure's end our DFT code searched for a lower electronic state, with the net spin free. The atoms were held in that search, so it can miss a state that is lower only once they have moved. For the states that count it found none more than 0.03 eV lower.", "With r²SCAN, VASP also relaxed the states that are stable or nearly so in a larger supercell, of 160 atoms whose images lie 16.1 Å apart, and corrected them likewise. That changed their energies by +0.11 eV at +4, +0.05 eV at +3, 0.00 eV at +2, −0.01 eV at +1, −0.01 eV at 0, −0.04 eV at −1, −0.07 eV at −2, −0.07 eV at −3 and −0.02 eV at −4. DD-RSH-CAM wasn't run in that cell, and its energies at those charges are given the same changes. Any other charge takes the change of the nearest one that was repeated.", "As the Fermi level rises through the gap, the defect's charge seems to go from +4 to +2, then +1, then 0, then −2, then −3, then −4. (+4/+2) lies 1.79 eV above the valence-band top and 4.42 eV below the conduction-band bottom. It takes more than one electron at once, but there the charge +3 lies 0.03 eV higher, so near that a negative U isn't shown. (+2/+1) lies 2.83 eV above the valence-band top and 3.38 eV below the conduction-band bottom. (+1/0) lies 3.23 eV above the valence-band top and 2.99 eV below the conduction-band bottom. (0/−2) lies 5.18 eV above the valence-band top and 1.04 eV below the conduction-band bottom. It takes more than one electron at once (negative U), and there the charge −1 lies 0.34 eV higher. (−2/−3) isn't settled, and came out 5.69 eV above the valence-band top and 0.53 eV below the conduction-band bottom. (−3/−4) isn't settled, and came out 5.95 eV above the valence-band top and 0.26 eV below the conduction-band bottom.", "Counting from the valence-band top, the study from r²SCAN's energies, in HSE06's gap of 4.9 eV, has (+4/+3) at 1.00 eV; (+3/+2) at 1.09 eV; (+2/0) at 2.06 eV; (0/−2) at 4.12 eV; (−2/−3) at 4.69 eV. That puts (+4/+3) 3.92 eV, (+3/+2) 3.84 eV, (+2/0) 2.87 eV, (0/−2) 0.81 eV and (−2/−3) 0.23 eV below HSE06's conduction-band bottom. Not all of that study's levels are settled.", "At a charge of +2, it has 4 O at 2.06 Å. At a charge of +1, with one unpaired electron and 65% of the atoms' spin on one Pd, it has 6 O at 2.32 to 2.68 Å. At a charge of +4, it has 6 O at 2.02 Å. At a charge of 0, it has 2 O at 2.05 Å. At a charge of −2, it has 4 La at 2.68 to 3.15 Å and 4 O at 2.85 to 2.91 Å, and one O atom has moved 2.6 Å away from it.", "The defect's own relaxation in DD-RSH-CAM gained 0.20 eV at +4, 0.12 eV at +3, 0.08 eV at +2, 0.02 eV at +1, 0.02 eV at 0, 0.03 eV at −1, 0.05 eV at −2, 0.04 eV at −3 and 0.05 eV at −4.", "At a charge of 0 the defect can capture a hole from the valence-band top, which frees 3.23 eV. The atoms then rearrange, by 36.4 amu^½ Å in mass-weighted distance, and give 1.49 eV to phonons, so the emission peaks at 1.74 eV. Of that relaxation, 0.37 eV is the correction for the cell's size, mostly for the ions' polarisation beyond it. The motion and its forces are only those within the cell. An atom moves by 1.5 Å or more, even to the nearest copy of the final structure. Any error in DD-RSH-CAM's gap passes into these energies. So this capture's relaxation probably includes a step from one well to another, which one pair of parabolas doesn't describe, and no phonon energy, Huang–Rhys factor, barrier or width is given. This isn't the light of a transition within Pd's own d or f shells, which wasn't calculated. This hybrid's light, as it's calculated here, wasn't checked against measurement.", "Where Pd has a partly filled d or f shell, its levels are less sure, since its starting structures and spins come from semilocal functionals, and a hybrid too can misplace such a shell. Much of the conduction-band bottom lies on La, whose 4f levels r²SCAN misplaces, so the defect's levels are less sure than usual. That near the conduction-band bottom, and at so high a charge, (−3/−4) may not lie in the gap at all, given the error of the correction for the cell's size.", "In our tests on oxides of Zn, Cd or main-group metals, DD-RSH-CAM's gap was usually wider than the measured one, in nine of them by 0.7 eV on average. So this gap may be too wide, and levels may lie nearer one edge or both than is given."]}, "run_times": ["HSE06 single point, with a search for lower states, in our DFT code (80 atoms): 20 s on one H100.", "HSE06 relaxation, with a search for lower states, in our DFT code (80 atoms): 20 s on one H100.", "HSE06 band edges of the host in our DFT code (40 atoms): 65 s on 16 vCPUs (Intel Xeon).", "HSE06 relaxation of the host's own cell in our DFT code (40 atoms): 213 s on 8 vCPUs (Intel Xeon).", "HSE06 band edges of the host in our DFT code (40 atoms): 107 s on 8 vCPUs (AMD EPYC).", "HSE06 relaxation, with a search for lower states, in our DFT code, 10 runs (81 atoms): 1,008 to 2,883 s each on 8 vCPUs (AMD EPYC, Intel Xeon).", "DD-RSH-CAM single point, with a search for lower states, in our DFT code, 2 runs (80 to 81 atoms): 868 to 3,030 s each on 8 vCPUs (AMD EPYC, Intel Xeon).", "DD-RSH-CAM relaxation, with a search for lower states, in our DFT code, 11 runs (80 to 81 atoms): 792 to 6,820 s each on 8 vCPUs (AMD EPYC, Intel Xeon).", "DD-RSH-CAM band edges of the host in our DFT code (40 atoms): 56 s on 16 vCPUs (AMD EPYC).", "DD-RSH-CAM relaxation of the host's own cell in our DFT code (40 atoms): 200 s on 8 vCPUs (AMD EPYC).", "DD-RSH-CAM band edges of the host in our DFT code (40 atoms): 292 s on 8 vCPUs (Intel Xeon).", "HSE06 single point, with a search for lower states, in our DFT code (81 atoms): 263 s on 8 vCPUs (AMD EPYC).", "HSE06 single point of a reference in our DFT code (1 atoms): 21 s on 8 vCPUs (AMD EPYC).", "r²SCAN single point, with a search for lower states, in our DFT code, 7 runs (80 to 81 atoms): 81 to 329 s each on 8 vCPUs (AMD EPYC, Intel Xeon).", "r²SCAN single point of a reference in our DFT code (1 atoms): 3 s on 8 vCPUs (AMD EPYC).", "G₀W₀ of the host in our DFT code (40 atoms): 53 s on 16 vCPUs (AMD EPYC).", "G₀W₀ of a doped supercell in our DFT code, 4 runs (81 atoms): 170 to 390 s each on 16 vCPUs (AMD EPYC, Intel Xeon)."]}